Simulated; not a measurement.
{"formula": "SrYNi2Ge4", "space_group": "Amm2", "property": "plasma frequency and Fermi velocity", "method": {"name": "r²SCAN", "program": "The DFT code and BoltzTraP2 26.3.1", "known_error": "In our tests on 28 metals, its plasma frequencies missed the measured ones by 13% in the median and were mostly too high, most of all in the magnets Fe and FeSn, at 1.7 and 2.6 times the measured."}, "notes": ["BoltzTraP2 interpolated the bands from 600 irreducible k-points. The sums over the Fermi surface are at 300 K, without spin–orbit coupling. The plasma frequency is Drude's, unscreened. All electrons are taken to have one mean free path λ, which isn't calculated. Correlations that make electrons heavier are left out."], "values": {"plasma_frequency_eV": 4.67, "rms_fermi_velocity_1e5_m_per_s": 6.44, "resistivity_times_mean_free_path_1e-16_ohm_m2": 15.0, "lowest_plasma_frequency_eV": 3.37, "highest_plasma_frequency_eV": 5.45, "resistivity_times_mean_free_path_along_best_axis_1e-16_ohm_m2": 10.9, "resistivity_times_mean_free_path_along_worst_axis_1e-16_ohm_m2": 29.1}, "structure": {"cell": {"a": 4.129, "b": 4.238, "c": 16.995}, "sites": [["Sr", "2a", 0, 0, 0], ["Y", "2b", 0.5, 0, 0.2183], ["Ni", "2a", 0, 0, 0.7855], ["Ni", "2b", 0.5, 0, 0.4238], ["Ge", "2a", 0, 0, 0.3549], ["Ge", "2a", 0, 0, 0.6518], ["Ge", "2b", 0.5, 0, 0.566], ["Ge", "2b", 0.5, 0, 0.8545]], "relaxed_in": "r²SCAN", "starting_structure": "a calculated one from the Open Quantum Materials Database"}, "ground_state": {"method": "r²SCAN", "program": "dft", "energy_above_hull_meV_per_atom": 20, "magnetic_order": "none"}, "notes_on_the_results": {"notes": ["The plasma frequency is 5.45 eV along a, 4.94 along b and 3.37 along c, with a root mean square of 4.67. On their own k-mesh, these sums have 0.37 states per eV and atom at the Fermi level.", "The resistivity times λ is 10.9 × 10⁻¹⁶ Ω m² along a, 13.6 along b and 29.1 along c, with a harmonic mean of 15.0."]}, "run_times": {"this_property": ["r²SCAN single point with band energies (8 atoms, 320 k-points, bands at 102 k-points): 29 s on 4 vCPUs (AMD EPYC).", "r²SCAN single point with band energies, 4 runs (8 atoms, 320 k-points): from 17 s (bands at 246 k-points) to 24 s (bands at 320 k-points) on 16 vCPUs (AMD EPYC), summing to 83 s.", "BoltzTraP2, band interpolation and Boltzmann transport, 3 runs (8 atoms, 4 bands): from 4 s (102 irreducible k-points) to 8 s (600 irreducible k-points) on 4 vCPUs (AMD EPYC), summing to 16 s.", "Together these used 25 vCPU-minutes."]}}